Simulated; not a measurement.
{"series": "Core levels of the products of the adsorption of the hydrides of Ge, As, Se and Br on bare Pt(111)", "what_changes": "the element", "about": "These values are gathered from the members' own records, and the series may have further members that aren't given here. A pair of members is compared in the methods that have both. The methods disagree on it if two put it in opposite orders, each by more than any stated margin, and it's otherwise too close to tell if one is within that margin. Signs are counted likewise. A percentage is null where the mean size is within the margin. Agreement between methods doesn't show that they're right.", "quantities": [{"quantity": "shift of the named atom's line from the free molecule's, in eV", "methods_and_checks": ["Plane-wave PAW DFT in VASP 6.6.1, as the difference of total energies with and without a core hole, corrected on a surface for the hole's periodic images. Each functional takes the same structure, which r²SCAN+rVV10 in our DFT code relaxed, mostly from a learned potential's proposal. Each element's binding energies are tied to one measured line, so the functionals' agreement on their size shows little, and it's their changes between members that test them. The runs have a frozen core, and on our test molecules r²SCAN's 2p shifts of Al, Si, P and S were on average 6 to 7% larger than all-electron PySCF's, by up to 0.6 eV, and some metals' were off by as large a share or more. A small shift whose initial- and final-state parts nearly cancel can be off by a larger one. A member with unlike atoms of an element gives the sort that its note names. Unless the quantity names an element, that atom can be of another element from one member to the next, as the one that binds comes first. Outside metals each face has its own zero, its vacuum level, so a change of binding energy between faces includes that of their potentials, and spectra wouldn't show it as it stands. Members can differ in their site and coverage, and their own records have the known errors."], "members": [{"member": "GeH4", "note": "3d5/2 of Ge in GeH, bonded to H, and to 3 Pt of the surface; counted from free GeH4's Ge bonded to 4 H; its sort is unchecked against measurements", "r²SCAN": -1.66, "RPBE": -1.8, "PBEsol": -1.51}, {"member": "AsH3", "note": "3d5/2 of As, bonded to 3 Pt of the surface; counted from free AsH3's As bonded to 3 H; its sort is unchecked against measurements", "r²SCAN": -2.16, "RPBE": -2.29, "PBEsol": -1.94}, {"member": "HBr", "note": "3d5/2 of Br, bonded to 3 Pt of the surface; counted from free HBr's Br bonded to H", "r²SCAN": -2.64, "RPBE": -2.76, "PBEsol": -2.46}], "agreement": {"margin": 0.1, "all methods": {"on_each_member's_sign": {"agree": 3, "disagree": 0}, "on_each_pair's_order": {"agree": 3, "disagree": 0}}, "RPBE against r²SCAN": {"on_each_member's_sign": {"agree": 3, "disagree": 0}, "on_each_pair's_order": {"agree": 3, "disagree": 0}, "mean_difference": -0.13, "mean_absolute_difference_as_percent_of_the_mean_size": 6.0, "mean_absolute_difference_in_changes_between_members_as_percent_of_their_mean_size": 2.0}, "PBEsol against r²SCAN": {"on_each_member's_sign": {"agree": 3, "disagree": 0}, "on_each_pair's_order": {"agree": 3, "disagree": 0}, "mean_difference": 0.183, "mean_absolute_difference_as_percent_of_the_mean_size": 8.5, "mean_absolute_difference_in_changes_between_members_as_percent_of_their_mean_size": 7.1}}}, {"quantity": "shift from the substrate's own line, of a surface atom that the species has changed, in eV", "methods_and_checks": ["Plane-wave PAW DFT in VASP 6.6.1, as the difference of total energies with and without a core hole, corrected on a surface for the hole's periodic images. Each functional takes the same structure, which r²SCAN+rVV10 in our DFT code relaxed, mostly from a learned potential's proposal. Each element's binding energies are tied to one measured line, so the functionals' agreement on their size shows little, and it's their changes between members that test them. The runs have a frozen core, and on our test molecules r²SCAN's 2p shifts of Al, Si, P and S were on average 6 to 7% larger than all-electron PySCF's, by up to 0.6 eV, and some metals' were off by as large a share or more. A small shift whose initial- and final-state parts nearly cancel can be off by a larger one. A member with unlike atoms of an element gives the sort that its note names. Unless the quantity names an element, that atom can be of another element from one member to the next, as the one that binds comes first. Outside metals each face has its own zero, its vacuum level, so a change of binding energy between faces includes that of their potentials, and spectra wouldn't show it as it stands. Members can differ in their site and coverage, and their own records have the known errors."], "members": [{"member": "GeH4", "note": "4f7/2 of surface Pt bonded to H and 9 Pt, and to Ge of the species; its sort is unchecked against measurements", "r²SCAN": 0.51, "RPBE": 0.44, "PBEsol": 0.4}, {"member": "AsH3", "note": "4f7/2 of surface Pt bonded to 9 Pt, and to As of the species; its sort is unchecked against measurements", "r²SCAN": 0.34, "RPBE": 0.27, "PBEsol": 0.25}, {"member": "HBr", "note": "4f7/2 of surface Pt bonded to 9 Pt, and to Br of the species", "r²SCAN": -0.08, "RPBE": -0.11, "PBEsol": -0.11}], "agreement": {"margin": 0.1, "all methods": {"on_each_member's_sign": {"agree": 2, "disagree": 0, "too_close_to_tell": 1}, "on_each_pair's_order": {"agree": 3, "disagree": 0}}, "RPBE against r²SCAN": {"on_each_member's_sign": {"agree": 2, "disagree": 0, "too_close_to_tell": 1}, "on_each_pair's_order": {"agree": 3, "disagree": 0}, "mean_difference": -0.0567, "mean_absolute_difference_as_percent_of_the_mean_size": 18.3, "mean_absolute_difference_in_changes_between_members_as_percent_of_their_mean_size": 6.8}, "PBEsol against r²SCAN": {"on_each_member's_sign": {"agree": 2, "disagree": 0, "too_close_to_tell": 1}, "on_each_pair's_order": {"agree": 3, "disagree": 0}, "mean_difference": -0.0767, "mean_absolute_difference_as_percent_of_the_mean_size": 24.7, "mean_absolute_difference_in_changes_between_members_as_percent_of_their_mean_size": 13.6}}}]}